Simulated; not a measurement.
{"formula": "Fe(N2H4)(PO4)", "space_group": "Pccn", "property": "refractive index and optical absorption", "method": {"name": "r²SCAN by independent particles, moved to HSE06's gap, without excitons, local fields, phonons or spin–orbit coupling", "program": "dft", "known_error": "We have no test on magnets, and in our tests on 54 other crystals with direct gaps over 1.2 eV, it missed the refractive index measured below the gap by 3% on average."}, "notes": ["The onsets share the error of HSE06's gap. In our tests on 44 magnetic insulators of 3d metals, HSE06 missed the measured gap, mostly an edge of absorption, by 0.7 eV on average, and was usually too wide.", "Coordinates of k are in the reciprocal axes of the conventional cell.", "The remaining notes are on the crystal's structure and ground state.", "r²SCAN can choose the wrong magnetic order, or give one to a crystal that really has none."], "caution": "Some of these results are doubtful; see the notes after them.", "values": {"refractive_index_at_long_wavelengths": 1.79, "electronic_permittivity": 3.2, "refractive_index_at_589_nm": 1.84, "refractive_index_at_589_nm_by_polarisation": {"along a": 1.79, "along b": 1.89, "along c": 1.84}, "birefringence_at_long_wavelengths": 0.087, "birefringence_at_589_nm": 0.104, "abbe_number": 19, "onset_of_direct_absorption_at_1_per_μm_eV": 3.45, "onset_above_band_gap_eV": 0.04, "onset_of_direct_absorption_at_10_per_μm_eV": 3.85, "direct_absorption_at_589_nm_per_μm": 0, "efficiency_of_an_ideal_solar_cell_0.5_μm_thick_by_direct_absorption_percent": 1.5}, "structure": {"cell": {"a": 6.34, "b": 7.704, "c": 8.661}, "sites": [["Fe", "4a", 0, 0, 0], ["P", "4c", 0.25, 0.25, 0.2411], ["O", "8e", 0.0598, 0.1997, 0.1396], ["O", "8e", 0.1894, 0.0928, 0.8405], ["N", "8e", 0.2336, 0.6572, 0.0787], ["H", "8e", 0.1135, 0.6368, 0.0021], ["H", "8e", 0.1805, 0.6219, 0.1857]], "relaxed_in": "r²SCAN", "starting_structure": "a measured one from the Crystallography Open Database"}, "ground_state": {"method": "r²SCAN", "program": "dft", "energy_above_hull_meV_per_atom": 92, "magnetic_order": "antiferromagnetic"}, "notes_on_the_results": {"notes": ["Every transition is moved up by 1.82 eV, which makes the least direct gap 3.41 eV, as in HSE06. That is also its band gap.", "The transition across r²SCAN's least direct gap, at the zone-boundary point k = (0, 0.5, 0), is weak: its Kane energy 2|p|²/m is 0.09 eV, as a mean over polarisations (0.03 along a, 0.15 along b and 0.08 along c). That is summed over the 2 transitions within about 0.03 eV of the lowest. No transition at that point up to 3.0 eV higher has a mean Kane energy of 1 eV.", "Some polarisation reaches 1 per μm at 3.43 eV, and at 3.52 eV all of them do, a spread of 0.09 eV. By axis, it is first reached at 3.52 eV along a, 3.43 eV along b and 3.46 eV along c.", "Up to 10 eV, the mean ε₂, smoothed by 0.1 eV, has peaks of 1.5 at 3.9 eV, 4.2 at 5.0 eV, 2.4 at 6.4 eV and 0.98 at 7.8 eV.", "The shift exceeds the gap that it corrects, so the strength of the absorption near the edge is uncertain. Where that absorption is strong, the index is uncertain too, even at long wavelengths. In a magnet one shift for all transitions is crude, and those within an ion's own shell, which colour many such crystals, are missing.", "The remaining notes are on the crystal's structure and ground state.", "Without a U, the gap in r²SCAN of a compound with moments on an open d shell can be several times too narrow."]}, "run_times": {"this_property": ["HSE06 single point with band energies (48 atoms, 24 k-points, bands at 4 k-points, spin-polarised): 80 s on 16 vCPUs (AMD EPYC).", "r²SCAN single point with independent-particle optics (48 atoms, 96 k-points, 48-point k-mesh for the optics, 247 bands, k·p interpolation between the k-points, spin-polarised): 1.9 min on 16 vCPUs (AMD EPYC).", "r²SCAN single point with independent-particle optics (48 atoms, 96 k-points, 1 k-point for the optics, 81 empty bands, spin-polarised): 93 s on 16 vCPUs (AMD EPYC).", "Together these used 77 vCPU-minutes."]}}